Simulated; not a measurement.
{"formula": "Na2CuPt2O6", "space_group": "C2/m", "property": "magnetic ground state among collinear orders", "method": {"name": "r²SCAN", "program": "dft", "known_error": "On insulators without a U in our tests, it told rightly whether a magnet has a net moment or is an antiferromagnet in 124 of 135, missed measured ordered moments by 0.4 μB on average, and gave an order to 9 of 22 that really have none. Its competing phases and elements may have used any of our builds. Put on one zero, their energies agreed within 0.13 meV per atom in nine of ten, but about one magnetic run in fifty ended in another state."}, "notes": ["The moments are spins alone, and a site's is that within a sphere whose radius is about 0.4 of its atom's shortest bond.", "A label such as O1 counts that element's sites, in the structure's order.", "The values with spin–orbit coupling rest on a further run, with no atom moved and the spins started along c. All the others leave it out."], "caution": "Some of these results are doubtful; see the notes after them.", "values": {"magnetic_order": "antiferromagnetic", "kind_of_order_is_decided_in_this_method": true, "net_moment_μB_per_formula_unit": 0.0, "site_moments_μB": {"Cu": [0.67, -0.67], "O1": [0.09, -0.09], "O2": [0.03, -0.03]}, "with_spin_orbit": {"sizes_of_spin_moments_μB": {"Cu": 0.66}}, "without_it_on_the_same_k_points": {"sizes_of_spin_moments_μB": {"Cu": 0.67}}, "list_of_orders": [{"order": "the ground state's order (spins opposed in all of the Cu–Cu pairs at 5.24 Å, half at 5.42 Å and none at 5.57 Å)", "energy_meV_per_magnetic_atom": -0.6}, {"order": "spins opposed in all of the Cu–Cu pairs at 5.24 Å, half at 5.42 Å and all at 5.57 Å", "energy_meV_per_magnetic_atom": -0.5}, {"order": "spins opposed in none of the Cu–Cu pairs at 5.24 Å, none at 5.42 Å and all at 5.57 Å", "energy_meV_per_magnetic_atom": -0.2}, {"order": "spins opposed in none of the Cu–Cu pairs at 5.24 Å, all at 5.42 Å and all at 5.57 Å", "energy_meV_per_magnetic_atom": -0.1}, {"order": "parallel spins", "energy_meV_per_magnetic_atom": 0}]}, "structure": {"cell": {"a": 5.243, "b": 9.478, "c": 5.566, "beta": 107.41}, "sites": [["Na", "4g", 0, 0.1598, 0], ["Cu", "2c", 0, 0, 0.5], ["Pt", "4h", 0, 0.3349, 0.5], ["O", "4i", 0.2649, 0, 0.3169], ["O", "8j", 0.2313, 0.1793, 0.6969]], "relaxed_in": "r²SCAN", "starting_structure": "a calculated one from the Alexandria database"}, "ground_state": {"method": "r²SCAN", "program": "dft", "energy_above_hull_meV_per_atom": 0}, "notes_on_the_results": {"notes": ["By their coarse meshes of k-points, the list's energies can be several meV off.", "The lowest orders that were compared lie within 1 meV per magnetic atom of each other, so in this method the crystal would order only below about 10 K, if at all, unless other pairs of spins couple more strongly.", "Spins are opposed in all of the Cu–Cu pairs at 5.24 Å and in half at 5.42 Å. The spins form alternating (110) layers, 4.4 Å apart.", "This is the lowest state found from seven collinear starts. The list's distances and energies, per Cu, are from rougher runs with fewer k-points, on the structure relaxed from parallel spins. With the full k-points, and relaxed only where that promised a gain, this state lies 0.6 meV per Cu below parallel spins. Relaxing this order promised next to no gain, so its structure is the one to which the parallel start relaxed. The list leaves out further states, from +0.1 up.", "Without a U, the gap in r²SCAN of a compound with moments on an open d shell can be several times too narrow."]}}